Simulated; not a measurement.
{"formula": "Ba2TiO4", "space_group": "P2_1/c", "property": "large polarons", "method": {"name": "r²SCAN, by Fröhlich's model and Feynman's solution of it, from the band masses, the Born charges and the vibrations at Γ", "program": "dft", "known_error": "In our tests on six simple semiconductors and halides, the electrons' coupling lay within 20% of the value that follows from measurements in five (listed by Devreese, arXiv:cond-mat/0004497) and was half of it in CuCl (whose measured phonon we took from memory), and holes, edges of d or f bands and compounds of Pb, Bi or Po weren't tested."}, "notes": ["Masses are in electron masses, at the polar phonons' energy from each band edge, and α is the Fröhlich coupling. The model leaves out short-range forces, which can trap a carrier whatever its α.", "Here k is in the reciprocal vectors of the cell that is given.", "The remaining notes are on the crystal's structure and ground state.", "In a wide-gap oxide of Ti, V, Nb, Ta, Mo or W, the gap in r²SCAN is typically 0 to 15% below the measured edge of absorption, by our tests."], "caution": "Some of these results are doubtful; see the notes after them.", "structure": {"cell": {"a": 6.147, "b": 7.682, "c": 11.873, "beta": 117.45}, "sites": [["Ba", "4e", 0.0252, -0.0011, 0.3007], ["Ba", "4e", 0.3069, 0.1595, 0.0744], ["Ti", "4e", 0.3434, 0.72, 0.0828], ["O", "4e", 0.1425, 0.6754, 0.6375], ["O", "4e", 0.2591, 0.6813, 0.428], ["O", "4e", 0.2791, 0.0091, 0.5656], ["O", "4e", 0.3336, 0.2397, 0.8116]], "relaxed_in": "r²SCAN", "starting_structure": "a measured one from the Crystallography Open Database"}, "values": {"electron_frohlich_coupling": 3.75, "electron_polaron_binding_meV": 178, "electron_polaron_mass_m_e": 2.6, "hole_frohlich_coupling": 6.41, "hole_polaron_binding_meV": null, "hole_polaron_mass_m_e": null, "mean_longitudinal_polar_phonon_meV": 45}, "ground_state": {"method": "r²SCAN", "program": "dft", "energy_above_hull_meV_per_atom": 0, "magnetic_order": "none"}, "notes_on_the_results": {"notes": ["ε∞ is 3.64 and ε₀ is 14.5, and 1/ε∞ − 1/ε₀, as a mean over directions, is 0.205. The longitudinal polar modes that screen most lie between 29 and 100 meV. One mean stands for them only roughly.", "Electrons, at Γ: the conductivity mass is 0.95, and α uses ⟨√m⟩² = 1.0. Summed over the polar modes, α is 3.75, and with a mean phonon of 45 meV the length √(ħ/2mω) is 9.1 Å. The polaron is bound by 178 meV, and its mass is 2.6. With the band's anisotropy, the coupling is taken to add to the polaron's mass as α = 4.19 would in a round band. By direction and band, the masses run from about 0.55 to 1.9 or more, so one mass stands for them only roughly.", "Holes, at the zone-boundary point k = (0.5, 0, 0): the conductivity mass is 2.6, and α uses ⟨√m⟩² = 2.9. Summed over the polar modes, α is 6.41, and with a mean phonon of 45 meV the length √(ħ/2mω) is 5.4 Å. The polaron is bound by 324 meV, and its mass is 44. With the band's anisotropy, the coupling is taken to add to the polaron's mass as α = 7.19 would in a round band. By direction and band, the masses run from about 1.9 to 7.5 or more, so one mass stands for them only roughly. The polaron's binding and mass count as no value, since so strongly coupled a carrier may well trap itself and hop, which a large polaron's model doesn't describe."]}, "run_times": {"this_property": ["r²SCAN DFPT Γ-point phonons, permittivity and Born charges with their ground state (28 atoms, 24 k-points): 10 min on 16 vCPUs (AMD EPYC).", "r²SCAN single point with band energies, 2 runs (28 atoms, 24 k-points, bands at 105 k-points): 27 to 46 s each on 16 vCPUs.", "Together these used 3.0 vCPU-hours."]}}